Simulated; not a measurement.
{"formula": "K3InC12O12F18", "space_group": "P-3", "property": "band gap under pressure", "method": {"name": "r²SCAN, from cells of slightly less and more volume with the shape and atoms relaxed, at 0 K", "program": "dft", "known_error": "In our tests of r²SCAN on nine mostly stiff crystals without moments, the gap's dE/d ln V was on average 1.0 eV from the measured one and its dE/dP 7 meV per GPa, though a soft crystal's error per GPa can be many times that."}, "notes": ["The remaining notes are on the crystal's structure and ground state.", "The gap in r²SCAN is typically 20 to 30% too narrow, by our tests."], "caution": "Some of these results are doubtful; see the notes after them.", "values": {"gap_slope_with_pressure_meV_per_GPa": -87.5, "gap_slope_with_log_volume_eV": 0.91, "least_direct_gap_slope_with_log_volume_eV": 0.91, "hydrostatic_bulk_modulus_GPa": 10.4}, "structure": {"cell": {"a": 10.027, "c": 7.474}, "sites": [["K", "1a", 0, 0, 0], ["K", "2d", "1/3", "2/3", 0.4319], ["In", "1b", 0, 0, 0.5], ["C", "6g", 0.0506, 0.4019, 0.8092], ["C", "6g", 0.0719, 0.3136, 0.6511], ["O", "6g", 0.0357, 0.1768, 0.6925], ["O", "6g", 0.1153, 0.3805, 0.5078], ["F", "6g", 0.0781, 0.3599, 0.9687], ["F", "6g", 0.0964, 0.6268, 0.1887], ["F", "6g", 0.1421, 0.5544, 0.7929]], "relaxed_in": "r²SCAN", "starting_structure": "a calculated one from the Materials Cloud three-dimensional crystals database, as copied in the data set Massive Atomic Diversity"}, "ground_state": {"method": "r²SCAN", "program": "dft", "energy_above_hull_meV_per_atom": 160, "band_gap_eV": 5.48, "magnetic_order": "none"}, "notes_on_the_results": {"notes": ["With 2% less and more volume (steps of 0.02 in ln V), and the shape and atoms relaxed, the pressure changes by +0.23 and −0.19 GPa, which is a bulk modulus of 10.4 GPa. Each 1% of volume changes a by 0.38% and c by 0.24%.", "The r²SCAN gap changes by −19 meV when squeezed and by +18 meV when stretched, so dE/d ln V is 0.91 eV and dE/dP is −87.5 meV per GPa.", "The gap stays direct, so the least direct gap has nearly the same slope.", "A slope of under 1 eV in the volume is within the method's error, so even its sign is unsure."]}, "run_times": {"this_property": ["r²SCAN relaxation in a fixed cell, 7 runs (46 atoms, 80 k-points): from 37 s (5 steps) to 76 s (8 steps) on 16 vCPUs (Intel Xeon), summing to 6.6 min.", "r²SCAN single point with band energies, 3 runs (46 atoms, 18 k-points, bands at 26 k-points): 23 to 30 s each on 16 vCPUs (Intel Xeon), summing to 78 s.", "Together these used 2.1 vCPU-hours."]}}